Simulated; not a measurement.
{"formula": "BiNi2Te3", "space_group": "R-3m", "property": "Bader charges", "method": {"name": "r²SCAN+rVV10, with Bader's analysis of the density", "program": "our DFT code", "known_error": "In our tests on over 100 crystals, our DFT code's and VASP's mean charges of an element differed by 0.01 e in the median, and by about 0.3 e at most, in perchlorates, where our DFT code's match a calculation with all the electrons."}, "notes": ["Sites are numbered by element in the order of the structure's list, and are given only where an element's atoms differ by 0.05 e or more.", "A Bader charge is not an oxidation state: in a salt it's usually smaller, and in an alloy it also counts how the atoms share the space.", "Our own script averages the atoms' charges, and gives any maximum of the density on a bond between two like atoms of a non-metal or metalloid to those atoms.", "Electrons between the atoms, as in an electride, count as an atom's unless the density has a maximum there.", "The values leave out spin–orbit coupling."], "structure": {"cell": {"a": 7.496, "c": 17.69}, "sites": [["Bi", "6c", 0, 0, 0.2439], ["Ni", "3a", 0, 0, 0], ["Ni", "9e", 0.5, 0, 0], ["Te", "18h", 0.1651, 0.8349, 0.5916]], "relaxed_in": "r²SCAN+rVV10", "starting_structure": "a calculated one from the Alexandria database"}, "values": {"mean_charges_e": {"Bi": 0.37, "Ni": -0.05, "Te": -0.09}, "charges_of_unlike_sites_e": {"Ni1": 0.06, "Ni2": -0.08}, "mean_basin_volumes_Å3": {"Bi": 29.3, "Ni": 12.7, "Te": 29.6}}, "ground_state": {"method": "r²SCAN+rVV10", "program": "our DFT code", "energy_above_hull_meV_per_atom": 49, "magnetic_order": "none"}, "notes_on_the_results": {"notes": ["The remaining notes are on the crystal's structure and ground state.", "The crystal lies 49 meV per atom above another structure of this formula, one built by analogy with a form of Ni₂Te₃Se, in space group C2/m."]}, "run_times": {"this_property": ["Our DFT code, r²SCAN+rVV10 single point with Bader charges (12 atoms, 7×7×7 k-mesh): 7 s on 16 vCPUs (AMD EPYC)."]}}